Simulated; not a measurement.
{"series": "A free film of a compound in the phase polar orthorhombic (Pca2₁) with (101) faces, 8 layers of cations thick, at its crystal's own lattice, with 1 × (O replaced by 2 Cl) on each face of the cell", "what_changes": "the compound", "about": "These values are gathered from the members' own records, and the series may have further members that aren't given here. A pair of members is compared in the methods that have both. The methods disagree on it if two put it in opposite orders, each by more than any stated margin, and it's otherwise too close to tell if one is within that margin. Signs are counted likewise. A percentage is null where the mean size is within the margin. Agreement between methods doesn't show that they're right.", "quantities": [{"quantity": "the film's energy over the compound's usual crystal, against free HCl and H2O at 0 K, in meV per cation", "methods_and_checks": ["Single points, in VASP unless another code is named, on r²SCAN+rVV10 structures that the learned potential PET-MAD searched, at 0 K with static nuclei. One-shot HSE06 is HSE06's energy and levels on r²SCAN+rVV10's orbitals, without self-consistency. It hasn't been checked against measurements. A search with twice the effort, from another seed, found a lower form, by over 0.02 J/m², in 3 of 34 films with an ending or moved ions that keep their phase. The largest gain was 0.09 J/m², or 8% of their mean surface energy. The records give the forms so found, but a film with no such start may have missed as much."], "members": [{"member": "HfO2", "note": "A film that we count as having left this phase is 0.25 J/m² lower in r²SCAN+rVV10. Its faces have over 11 μC/cm² of uncancelled charge. Any faces with which it leaves its phase are passed over, so its faces needn't be those that it has at other thicknesses. The bare film that its change counts from is only metastable, 0.27 J/m² over one that has left the phase, in r²SCAN+rVV10.", "r²SCAN+rVV10": 354.0, "r²SCAN": 318.9, "PBEsol": 305.8, "LDA": 335.4, "one-shot HSE06": 289.5}, {"member": "ZrO2", "note": "It has left its phase, as it was cut, and its middle fits the polar orthorhombic (Pca2₁) crystal. The bare film that its change counts from is only metastable, 0.24 J/m² over one that has left the phase, in r²SCAN+rVV10.", "r²SCAN+rVV10": 232.8, "r²SCAN": 206.6, "PBEsol": 196.4, "LDA": 213.2, "one-shot HSE06": 192.2}, {"member": "Hf0.5Zr0.5O2", "note": "A film that we count as having left this phase is 0.20 J/m² lower in r²SCAN+rVV10. Its faces have over 11 μC/cm² of uncancelled charge. Any faces with which it leaves its phase are passed over, so its faces needn't be those that it has at other thicknesses. The bare film that its change counts from is only metastable, 0.21 J/m² over one that has left the phase, in r²SCAN+rVV10.", "r²SCAN+rVV10": 314.7, "r²SCAN": 283.0, "PBEsol": 275.3, "LDA": 300.6, "one-shot HSE06": 261.5}], "agreement": {"margin": 3.0, "all methods": {"on_each_member's_sign": {"agree": 3, "disagree": 0}, "on_each_pair's_order": {"agree": 3, "disagree": 0}}, "r²SCAN against r²SCAN+rVV10": {"on_each_member's_sign": {"agree": 3, "disagree": 0}, "on_each_pair's_order": {"agree": 3, "disagree": 0}, "mean_difference": -31.0, "mean_absolute_difference_as_percent_of_the_mean_size": 10.3, "mean_absolute_difference_in_changes_between_members_as_percent_of_their_mean_size": 7.3}, "PBEsol against r²SCAN+rVV10": {"on_each_member's_sign": {"agree": 3, "disagree": 0}, "on_each_pair's_order": {"agree": 3, "disagree": 0}, "mean_difference": -41.3, "mean_absolute_difference_as_percent_of_the_mean_size": 13.8, "mean_absolute_difference_in_changes_between_members_as_percent_of_their_mean_size": 9.7}, "LDA against r²SCAN+rVV10": {"on_each_member's_sign": {"agree": 3, "disagree": 0}, "on_each_pair's_order": {"agree": 3, "disagree": 0}, "mean_difference": -17.4, "mean_absolute_difference_as_percent_of_the_mean_size": 5.8, "mean_absolute_difference_in_changes_between_members_as_percent_of_their_mean_size": 4.5}, "one-shot HSE06 against r²SCAN+rVV10": {"on_each_member's_sign": {"agree": 3, "disagree": 0}, "on_each_pair's_order": {"agree": 3, "disagree": 0}, "mean_difference": -52.8, "mean_absolute_difference_as_percent_of_the_mean_size": 17.6, "mean_absolute_difference_in_changes_between_members_as_percent_of_their_mean_size": 19.7}}}, {"quantity": "the film's gap, in eV", "methods_and_checks": ["Single points, in VASP unless another code is named, on r²SCAN+rVV10 structures that the learned potential PET-MAD searched, at 0 K with static nuclei. One-shot HSE06 is HSE06's energy and levels on r²SCAN+rVV10's orbitals, without self-consistency. The crystals' ionisation energies in HSE06, one-shot or self-consistent, against 9 from photoemission on oxides and GaN: 7% off on average (our mark is 10%), and 3 are too large in size; the changes between them are 71% off (mark 50%), and 24 of 27 go the right way. This missed our marks. A search with twice the effort, from another seed, found a lower form, by over 0.02 J/m², in 3 of 34 films with an ending or moved ions that keep their phase. The largest gain was 0.09 J/m², or 8% of their mean surface energy. The records give the forms so found, but a film with no such start may have missed as much. One-shot gaps are wider than self-consistent ones by 10% in TiO2, 32% in CeO2, and within 5% of them in our other compounds that had both."], "members": [{"member": "HfO2", "note": "A film that we count as having left this phase is 0.25 J/m² lower in r²SCAN+rVV10. Its faces have over 11 μC/cm² of uncancelled charge. Any faces with which it leaves its phase are passed over, so its faces needn't be those that it has at other thicknesses. The bare film that its change counts from is only metastable, 0.27 J/m² over one that has left the phase, in r²SCAN+rVV10.", "r²SCAN+rVV10": 2.82, "one-shot HSE06": 3.97}, {"member": "ZrO2", "note": "It has left its phase, as it was cut, and its middle fits the polar orthorhombic (Pca2₁) crystal. The bare film that its change counts from is only metastable, 0.24 J/m² over one that has left the phase, in r²SCAN+rVV10.", "r²SCAN+rVV10": 3.95, "one-shot HSE06": 5.08}, {"member": "Hf0.5Zr0.5O2", "note": "A film that we count as having left this phase is 0.20 J/m² lower in r²SCAN+rVV10. Its faces have over 11 μC/cm² of uncancelled charge. Any faces with which it leaves its phase are passed over, so its faces needn't be those that it has at other thicknesses. The bare film that its change counts from is only metastable, 0.21 J/m² over one that has left the phase, in r²SCAN+rVV10.", "r²SCAN+rVV10": 2.8, "one-shot HSE06": 3.92}], "agreement": {"margin": 0.05, "one-shot HSE06 against r²SCAN+rVV10": {"on_each_member's_sign": {"agree": 3, "disagree": 0}, "on_each_pair's_order": {"agree": 2, "disagree": 0, "too_close_to_tell": 1}, "mean_difference": 1.13, "mean_absolute_difference_as_percent_of_the_mean_size": 35.5, "mean_absolute_difference_in_changes_between_members_as_percent_of_their_mean_size": 2.6}}}, {"quantity": "the energy of the change from the bare film, against free HCl and H2O at 0 K, in eV for each (O replaced by 2 Cl)", "methods_and_checks": ["Single points, in VASP unless another code is named, on r²SCAN+rVV10 structures that the learned potential PET-MAD searched, at 0 K with static nuclei. One-shot HSE06 is HSE06's energy and levels on r²SCAN+rVV10's orbitals, without self-consistency. It hasn't been checked against measurements. A search with twice the effort, from another seed, found a lower form, by over 0.02 J/m², in 3 of 34 films with an ending or moved ions that keep their phase. The largest gain was 0.09 J/m², or 8% of their mean surface energy. The records give the forms so found, but a film with no such start may have missed as much."], "members": [{"member": "HfO2", "note": "A film that we count as having left this phase is 0.25 J/m² lower in r²SCAN+rVV10. Its faces have over 11 μC/cm² of uncancelled charge. Any faces with which it leaves its phase are passed over, so its faces needn't be those that it has at other thicknesses. The bare film that its change counts from is only metastable, 0.27 J/m² over one that has left the phase, in r²SCAN+rVV10.", "r²SCAN+rVV10": -2.909, "r²SCAN": -2.709, "PBEsol": -2.508, "LDA": -2.717, "one-shot HSE06": -2.646}, {"member": "ZrO2", "note": "It has left its phase, as it was cut, and its middle fits the polar orthorhombic (Pca2₁) crystal. The bare film that its change counts from is only metastable, 0.24 J/m² over one that has left the phase, in r²SCAN+rVV10.", "r²SCAN+rVV10": -3.376, "r²SCAN": -3.147, "PBEsol": -2.975, "LDA": -3.297, "one-shot HSE06": -3.082}, {"member": "Hf0.5Zr0.5O2", "note": "A film that we count as having left this phase is 0.20 J/m² lower in r²SCAN+rVV10. Its faces have over 11 μC/cm² of uncancelled charge. Any faces with which it leaves its phase are passed over, so its faces needn't be those that it has at other thicknesses. The bare film that its change counts from is only metastable, 0.21 J/m² over one that has left the phase, in r²SCAN+rVV10.", "r²SCAN+rVV10": -2.862, "r²SCAN": -2.655, "PBEsol": -2.447, "LDA": -2.664, "one-shot HSE06": -2.579}], "agreement": {"margin": 0.03, "all methods": {"on_each_member's_sign": {"agree": 3, "disagree": 0}, "on_each_pair's_order": {"agree": 3, "disagree": 0}}, "r²SCAN against r²SCAN+rVV10": {"on_each_member's_sign": {"agree": 3, "disagree": 0}, "on_each_pair's_order": {"agree": 3, "disagree": 0}, "mean_difference": 0.212, "mean_absolute_difference_as_percent_of_the_mean_size": 7.0, "mean_absolute_difference_in_changes_between_members_as_percent_of_their_mean_size": 5.6}, "PBEsol against r²SCAN+rVV10": {"on_each_member's_sign": {"agree": 3, "disagree": 0}, "on_each_pair's_order": {"agree": 3, "disagree": 0}, "mean_difference": 0.406, "mean_absolute_difference_as_percent_of_the_mean_size": 13.3, "mean_absolute_difference_in_changes_between_members_as_percent_of_their_mean_size": 2.7}, "LDA against r²SCAN+rVV10": {"on_each_member's_sign": {"agree": 3, "disagree": 0}, "on_each_pair's_order": {"agree": 3, "disagree": 0}, "mean_difference": 0.156, "mean_absolute_difference_as_percent_of_the_mean_size": 5.1, "mean_absolute_difference_in_changes_between_members_as_percent_of_their_mean_size": 23.2}, "one-shot HSE06 against r²SCAN+rVV10": {"on_each_member's_sign": {"agree": 3, "disagree": 0}, "on_each_pair's_order": {"agree": 3, "disagree": 0}, "mean_difference": 0.28, "mean_absolute_difference_as_percent_of_the_mean_size": 9.2, "mean_absolute_difference_in_changes_between_members_as_percent_of_their_mean_size": 6.0}}}, {"quantity": "the vacuum's level beside the polarisation's negative face, over that beside its positive one, in eV", "methods_and_checks": ["Single points, in VASP unless another code is named, on r²SCAN+rVV10 structures that the learned potential PET-MAD searched, at 0 K with static nuclei. One-shot HSE06 is HSE06's energy and levels on r²SCAN+rVV10's orbitals, without self-consistency. It hasn't been checked against measurements. A search with twice the effort, from another seed, found a lower form, by over 0.02 J/m², in 3 of 34 films with an ending or moved ions that keep their phase. The largest gain was 0.09 J/m², or 8% of their mean surface energy. The records give the forms so found, but a film with no such start may have missed as much."], "members": [{"member": "HfO2", "note": "A film that we count as having left this phase is 0.25 J/m² lower in r²SCAN+rVV10. Its faces have over 11 μC/cm² of uncancelled charge. Any faces with which it leaves its phase are passed over, so its faces needn't be those that it has at other thicknesses. The bare film that its change counts from is only metastable, 0.27 J/m² over one that has left the phase, in r²SCAN+rVV10.", "r²SCAN+rVV10": 2.06, "r²SCAN": 2.07, "PBEsol": 1.86, "LDA": 1.85}, {"member": "ZrO2", "note": "It has left its phase, as it was cut, and its middle fits the polar orthorhombic (Pca2₁) crystal. The bare film that its change counts from is only metastable, 0.24 J/m² over one that has left the phase, in r²SCAN+rVV10.", "r²SCAN+rVV10": -0.01, "r²SCAN": -0.01, "PBEsol": -0.01, "LDA": -0.01}, {"member": "Hf0.5Zr0.5O2", "note": "A film that we count as having left this phase is 0.20 J/m² lower in r²SCAN+rVV10. Its faces have over 11 μC/cm² of uncancelled charge. Any faces with which it leaves its phase are passed over, so its faces needn't be those that it has at other thicknesses. The bare film that its change counts from is only metastable, 0.21 J/m² over one that has left the phase, in r²SCAN+rVV10.", "r²SCAN+rVV10": 1.8, "r²SCAN": 1.8, "PBEsol": 1.62, "LDA": 1.62}], "agreement": {"margin": 0.05, "all methods": {"on_each_member's_sign": {"agree": 2, "disagree": 0, "too_close_to_tell": 1}, "on_each_pair's_order": {"agree": 3, "disagree": 0}}, "r²SCAN against r²SCAN+rVV10": {"on_each_member's_sign": {"agree": 2, "disagree": 0, "too_close_to_tell": 1}, "on_each_pair's_order": {"agree": 3, "disagree": 0}, "mean_difference": 0.00333, "mean_absolute_difference_as_percent_of_the_mean_size": 0.3, "mean_absolute_difference_in_changes_between_members_as_percent_of_their_mean_size": 0.5}, "PBEsol against r²SCAN+rVV10": {"on_each_member's_sign": {"agree": 2, "disagree": 0, "too_close_to_tell": 1}, "on_each_pair's_order": {"agree": 3, "disagree": 0}, "mean_difference": -0.127, "mean_absolute_difference_as_percent_of_the_mean_size": 9.8, "mean_absolute_difference_in_changes_between_members_as_percent_of_their_mean_size": 9.7}, "LDA against r²SCAN+rVV10": {"on_each_member's_sign": {"agree": 2, "disagree": 0, "too_close_to_tell": 1}, "on_each_pair's_order": {"agree": 3, "disagree": 0}, "mean_difference": -0.13, "mean_absolute_difference_as_percent_of_the_mean_size": 10.1, "mean_absolute_difference_in_changes_between_members_as_percent_of_their_mean_size": 10.1}}}, {"quantity": "the polar shift in the film's middle, as a percentage of the crystal's", "methods_and_checks": ["Single points, in VASP unless another code is named, on r²SCAN+rVV10 structures that the learned potential PET-MAD searched, at 0 K with static nuclei. One-shot HSE06 is HSE06's energy and levels on r²SCAN+rVV10's orbitals, without self-consistency. It hasn't been checked against measurements. A search with twice the effort, from another seed, found a lower form, by over 0.02 J/m², in 3 of 34 films with an ending or moved ions that keep their phase. The largest gain was 0.09 J/m², or 8% of their mean surface energy. The records give the forms so found, but a film with no such start may have missed as much."], "members": [{"member": "HfO2", "note": "A film that we count as having left this phase is 0.25 J/m² lower in r²SCAN+rVV10. Its faces have over 11 μC/cm² of uncancelled charge. Any faces with which it leaves its phase are passed over, so its faces needn't be those that it has at other thicknesses. The bare film that its change counts from is only metastable, 0.27 J/m² over one that has left the phase, in r²SCAN+rVV10.", "r²SCAN+rVV10": 51.0}, {"member": "ZrO2", "note": "It has left its phase, as it was cut, and its middle fits the polar orthorhombic (Pca2₁) crystal. The bare film that its change counts from is only metastable, 0.24 J/m² over one that has left the phase, in r²SCAN+rVV10."}, {"member": "Hf0.5Zr0.5O2", "note": "A film that we count as having left this phase is 0.20 J/m² lower in r²SCAN+rVV10. Its faces have over 11 μC/cm² of uncancelled charge. Any faces with which it leaves its phase are passed over, so its faces needn't be those that it has at other thicknesses. The bare film that its change counts from is only metastable, 0.21 J/m² over one that has left the phase, in r²SCAN+rVV10.", "r²SCAN+rVV10": 54.0}]}]}